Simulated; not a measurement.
{"formula": "SrAu2Si2", "space_group": "I4/mmm", "property": "surface energy and work function", "of": {"face": "(0 0 1)", "termination": "half a plane of Sr, with Si at 1.19 Å beneath it as cut"}, "method": {"name": "r²SCAN on a slab", "program": "dft", "known_error": "In our r²SCAN tests, work functions were 0.2 eV too low on average and up to 0.7 (37 faces of 16 crystals), and five elements' mean surface energies within 21% of measurement; compounds' are untested."}, "notes": ["The surface stress is rough: in our test on one face of a metal, it went from 0.8 to 1.9 N/m with the mesh and the thickness.", "The cut leaves half of one plane on each side, and a face that ends in a whole plane can have very different values.", "The cut breaks 20.4 Sr–Au (3.36 Å), 20.4 Sr–Si (3.35 Å) and 5.1 Si–Si (2.37 Å) bonds per nm², for the two new faces together.", "The slab is bare and stoichiometric. A learned potential (PET-OMat) chose its cut and starting positions, from which r²SCAN relaxed it. A reconstruction may have been missed, and no other thickness was tried.", "The values leave out spin–orbit coupling."], "caution": "The crystal's structure or ground state is in some doubt; see the notes after the results.", "structure": {"cell": {"a": 4.429, "c": 10.126}, "sites": [["Sr", "2a", 0, 0, 0], ["Au", "4d", 0, 0.5, 0.25], ["Si", "4e", 0, 0, 0.3829]], "relaxed_in": "r²SCAN", "starting_structure": "a calculated one from the Materials Project", "slab": {"atoms": 30, "thickness_A": 15.2, "surface_cell": {"a": 4.43, "b": 8.86, "gamma": 90.0}}}, "values": {"surface_energy_J_per_m2": 1.28, "work_function_eV": 2.52, "tensile_surface_stress_averaged_over_directions_N_per_m": 0.3, "outer_atoms_move_out_from_slab_middle_A": {"Sr": -0.25}}, "ground_state": {"method": "r²SCAN", "program": "dft", "energy_above_hull_meV_per_atom": 7, "magnetic_order": "none"}, "notes_on_the_results": {"notes": ["Another cut of this face gives 1.28 J/m², as the mean of its two sides.", "Another cut of this face gives 1.16 J/m².", "The remaining notes are on the crystal's structure and ground state.", "Learned potentials relaxed some other structures of this formula and put them higher, and DFT didn't calculate them, so one may still be lower."]}, "run_times": {"this_property": ["The learned potential PET-OMat, first guess at the structure, which DFT may not use (5 atoms): 9 s on 4 vCPUs (Intel Xeon).", "The learned potential PET-OMat, screening and relaxations of candidate slabs, 3 runs (at most 112 atoms): from 39 s (1 face) to 3.7 min (12 faces) on 16 vCPUs (AMD EPYC), summing to 5.1 min.", "r²SCAN relaxation in a fixed cell, 6 runs (cell with vacuum): from 16 s (15 atoms, 81 k-points, 4 steps) to 97 s (30 atoms, 45 k-points, 6 steps) on 16 vCPUs (AMD EPYC), summing to 5.8 min.", "r²SCAN single point, 9 runs: from 20 s (10 atoms, 1,183 k-points) to 92 s (30 atoms, 91 k-points, cell with vacuum) on 16 vCPUs (AMD EPYC), summing to 7.4 min.", "r²SCAN single point, 3 runs (5 atoms): from 17 s (13×13×13 k-mesh) to 78 s (2,275 k-points) on 4 vCPUs (AMD EPYC), summing to 2.5 min.", "Together these used 5.0 vCPU-hours.", "These runs were for 6 cuts of its faces together."]}}